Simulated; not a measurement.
{"formula": "Ba2Mg3F10", "space_group": "C2/m", "property": "point defect", "of": {"defect": "K on Ba's site", "site": ["Ba", "4i", 0.1143, 0, 0.7203]}, "method": {"name": "HSE06 supercell at one k-point, with the atoms held where r²SCAN left them after a search in PBEsol, and corrected for its size", "program": "VASP 6.6.1, with our DFT code for the band gap and the permittivities, and pydefect 0.10.1 for the correction", "known_error": "Only two deep acceptors' levels were checked, which were 0.06 and 0.13 eV deeper than measured; it binds localised holes less deeply than our study in r²SCAN, by up to 2 eV in the widest gaps."}, "notes": ["Charges from +1 to −1 were calculated, in a supercell of 60 atoms whose images lie 9.7 Å apart. There, at one mean-value k-point, away from Γ, VASP relaxed nine defect structures with PBEsol, and then, with r²SCAN, the best at each charge that the defect held. A relaxation stops, often at its first step in the second functional, once it is predicted to gain under 4 meV more in the first or 8 meV in the second, and that gain is counted. One that runs out of steps may have up to 50 meV left. The size correction (after Kumagai and Oba) uses a static permittivity of 8.7 to 11.4 by axis. Of two sites it is on the one that is lowest at a charge of −1, by 0.09 eV in PBEsol. Its other charges were started only there, and on another site its levels may differ.", "Only the nearest neighbours are listed, so longer bonds may be left out.", "The remaining notes are on the crystal's structure and ground state.", "The gap of a halide in r²SCAN is typically 25 to 35% too narrow, by our tests."], "caution": "Some of these results are doubtful; see the notes after them.", "values": {"host_band_gap_eV": 9.49, "stable_charges": [0, -1], "further_charges_may_be_stable": true, "transition_levels": [{"charges": "0/-1", "above_valence_band_eV": 1.06, "below_conduction_band_eV": 8.42}]}, "structure": {"cell": {"a": 18.487, "b": 5.931, "c": 7.783, "beta": 112}, "sites": [["Ba", "4i", 0.1143, 0, 0.7203], ["Ba", "4i", 0.2172, 0, 0.3154], ["Mg", "4g", 0, 0.2465, 0], ["Mg", "4i", 0.3227, 0, 0.984], ["Mg", "4i", 0.4262, 0, 0.5456], ["F", "4e", 0.25, 0.25, 0], ["F", "4h", 0, 0.2805, 0.5], ["F", "4i", 0.0168, 0, 0.1801], ["F", "4i", 0.2634, 0, 0.7195], ["F", "4i", 0.3664, 0, 0.2566], ["F", "4i", 0.4781, 0, 0.8179], ["F", "8j", 0.1107, 0.2473, 0.0263], ["F", "8j", 0.148, 0.262, 0.4736]], "relaxed_in": "r²SCAN", "starting_structure": "a calculated one from the Materials Project"}, "ground_state": {"method": "r²SCAN", "program": "our DFT code", "energy_above_hull_meV_per_atom": 0, "magnetic_order": "none"}, "notes_on_the_results": {"notes": ["VASP then ran HSE06 on two of the defect's structures and on the perfect cell, with the atoms held. Those are the states that were stable in r²SCAN or might become so, and the hybrid hasn't tested any other charge. The valence-band top is the perfect cell's highest level, moved by r²SCAN's step from its k-point to the true top, and the gap of 9.5 eV is HSE06's by our DFT code.", "As the Fermi level rises through the gap, the defect's charge goes from 0 to −1. (0/−1) lies 1.06 eV above the valence-band top and 8.42 eV below the conduction-band bottom. No positive state was found to be stable in the gap (but no starting structure put a second hole into the first one's distortion).", "Counting from the valence-band top, the study from r²SCAN's energies, in the same gap, has (0/−1) at 2.53 eV. That study's energy at a charge of 0 isn't plain r²SCAN's, whose self-interaction tends to spread a carrier. The trapped hole's energy is taken from its orbital, as calculated in the same structure without that carrier.", "At a charge of −1, it has 12 F at 2.74 to 3.11 Å, where Ba had 12 F at 2.72 to 3.02 Å. At a charge of 0, with one unpaired electron and 96% of the atoms' spin on two F, it has 11 F at 2.69 to 3.16 Å, where Ba had 12 F at 2.72 to 3.02 Å (of which 1 F is now 3.32 Å away).", "With self-interaction taken out, the study in r²SCAN traps a hole 2.53 eV from the valence-band top, at a charge of 0. Methods can differ by half an eV or more on such a carrier, even on one structure.", "HSE06 often makes so wide a gap too narrow, by a few tenths of an eV or, in the widest, by over 2 eV, so levels may lie further from one edge or both than is given, and one just inside the true gap may be missed."]}, "run_times": {"this_property": ["Our DFT code, r²SCAN single point (30 atoms, 24 k-points): 8 s on 16 vCPUs (Intel Xeon).", "Our DFT code, HSE06 single point with band energies (30 atoms, 16 k-points, bands at 1 k-point): 2.1 min on 16 vCPUs (AMD EPYC).", "Our DFT code, r²SCAN single point with band energies (30 atoms, 48 k-points, bands at 4 k-points): 13 s on 16 vCPUs (AMD EPYC).", "Our DFT code, r²SCAN DFPT Γ-point phonons, permittivity and Born charges with their ground state (30 atoms, 24 k-points, further k-points of its own for the field's response): 5 s on one H100 GPU.", "pydefect, finite-size charge corrections, 16 runs: 2 s each on 4 vCPUs, summing to 32 s.", "Its runs, timed or not, include those on the perfect crystal, and the semilocal search for the defect's structures."]}}